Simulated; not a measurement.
{"formula": "Y3RhAu2In3", "space_group": "P-62m", "property": "electron–phonon coupling and superconductivity", "method": {"name": "An attempt at harmonic phonons and their coupling to the electrons by linear response in r²SCAN, without spin–orbit coupling, and then at the isotropic Eliashberg equations, with an assumed μ* of 0.13, the conventional value (arXiv:cond-mat/9604124), which we take at the phonons' root mean square energy", "program": "dft", "known_error": "In our tests, several metals that have been made had an imaginary phonon in PBEsol, and of the 48 that didn't, three had one in r²SCAN."}, "notes": ["The DFT code relaxed the crystal again in r²SCAN, where its volume is the same. Linear response gave its harmonic phonons and their coupling to the electrons, on a mesh that stands for a supercell 15 Å wide. The electrons' smearing of 0.4 eV, with which the phonons were calculated, can hide a weak charge-density wave. For the sums over the Fermi surface, the phonons and their coupling were interpolated onto a much denser mesh.", "Spin–orbit coupling is left out, which may matter with Au."], "caution": "Some of these results are doubtful; see the notes after them.", "structure": {"cell": {"a": 7.698, "c": 3.895}, "sites": [["Y", "3f", 0.4018, 0, 0], ["Rh", "1a", 0, 0, 0], ["Au", "2d", "1/3", "2/3", 0.5], ["In", "3g", 0.7478, 0, 0.5]], "relaxed_in": "r²SCAN", "starting_structure": "a calculated one from the Open Quantum Materials Database"}, "values": {"electron_phonon_coupling_lambda": null, "superconducting_temperature_K": null}, "ground_state": {"method": "r²SCAN", "program": "dft", "energy_above_hull_meV_per_atom": 0, "magnetic_order": "none"}, "notes_on_the_results": {"notes": ["No value is given. Its softest phonons depend too much on how they are interpolated, as they do in a crystal that is nearly unstable, or on a mesh that is too coarse. There were 2 runs, in which the phonons' mesh, the k-points and the Fermi surface's mesh stood for supercells of the following widths. At 12, 35 and 93 Å, the softest phonons depended much on their interpolation, and λ was 0.54. At 15, 31 and 92 Å, the softest phonons depended much on their interpolation, and λ was 0.64. No larger mesh was tried, by our limits on a calculation's memory and time.", "The run's numbers follow all the same. They may be far off.", "Coupling: λ = 0.64, with 0.54 states per eV per atom at r²SCAN's Fermi level. The phonons that couple have a logarithmic mean of 5.6 meV and a root mean square of 9.9 meV, so λ⟨ω²⟩ = 63 meV². That product goes inversely as the mass of the atoms that move, so it weighs light atoms most, and compares the strength of scattering only between crystals of like masses. The highest phonon is 23.8 meV.", "Phonons under 5.3 meV give half of λ. By wavevector, the 18% of the zone that couples most strongly gives half. The three lowest of the 27 branches give 58%. By the atoms that move, Y gives 0.13, Rh gives 0.15, Au gives 0.11 and In gives 0.25.", "Transition: the isotropic Eliashberg equations give 1.0 K with an assumed repulsion of μ* = 0.13 at the phonons' root mean square energy, 1.5 K with 0.10 and 0.68 K with 0.16. McMillan's formula gives 1.3 K, and Allen and Dynes's 1.4 K.", "The anisotropic equations, which let the gap vary over the Fermi surface as it can in a clean crystal, and follow the density of states away from the Fermi level, give 2.5 K. At a quarter of that temperature, the middle 90% of the states at the Fermi level have gaps of 0.09 to 0.55 meV, a spread of 233% of their mean. They fall into two groups, with about 90% of the states near 0.15 and the rest near 0.55 meV.", "The coupling makes the electrons 1 + λ = 1.64 times as heavy, and with that their heat capacity over the temperature is γ = 18.90 mJ/(mol K²) per formula unit. The bands alone give a plasma energy of E = 3.7 eV and a Fermi speed of v = 0.47 × 10⁶ m/s, in the mean over directions. Without defects, the London penetration depth is then ħc√(1 + λ)/E = 68 nm. Mitrović's fit gives a superconducting gap of Δ = 0.159 meV for the isotropic transition, and so a coherence length of ħv/(πΔ(1 + λ)) = 375 nm. The isotropic gap and coherence length may be far off in a crystal with two groups of gaps.", "With an eighth of the points on the mesh for the Fermi surface, λ comes out 6% lower, and the transition 0.2 K lower. That is usually mostly the coarser mesh's own error, and no error bar. The full mesh's density of states is within 3% of the converged one. These numbers are from the run at 15, 31 and 92 Å. Correcting the interpolated phonons on a finer mesh of k-points moves λ by an estimated 42%, so it is rougher than usual."]}, "run_times": {"this_property": ["r²SCAN single point, 2 runs (9 atoms): 17 s (54 k-points) and 35 s (637 k-points) on 4 vCPUs (Intel Xeon).", "r²SCAN relaxation (9 atoms, 250 k-points, 5 steps): 56 s on 4 vCPUs (Intel Xeon).", "r²SCAN relaxation (9 atoms, 637 k-points, 5 steps): 22 s on 16 vCPUs (Intel Xeon).", "r²SCAN DFPT electron–phonon coupling with its ground state, Boltzmann resistivity and Eliashberg equations, 2 runs (9 atoms): 12 min (128 k-points, 16-point q-mesh, 3,456-point fine k- and q-mesh) and 13 min (324 k-points, 12-point q-mesh, 6,144-point fine k- and q-mesh) on 60 vCPUs (Intel Xeon).", "Together these used 25 vCPU-hours."]}}